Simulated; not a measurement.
{"series": "Core levels of the products of the adsorption of F2 on the bare (100) faces of group IV", "what_changes": "the crystal", "about": "These values are gathered from the members' own records, and the series may have further members that aren't given here. A pair of members is compared in the methods that have both. The methods disagree on it if two put it in opposite orders, each by more than any stated margin, and it's otherwise too close to tell if one is within that margin. Signs are counted likewise. A percentage is null where the mean size is within the margin. Agreement between methods doesn't show that they're right.", "quantities": [{"quantity": "F 1s binding energy from the clean face's vacuum level, in eV", "methods_and_checks": ["Plane-wave PAW DFT in VASP 6.6.1, as the difference of total energies with and without a core hole, corrected on a surface for the hole's periodic images. Each functional takes the same structure, which r²SCAN+rVV10 in our DFT code relaxed, mostly from a learned potential's proposal. Each element's binding energies are tied to one measured line, so the functionals' agreement on their size shows little, and it's their changes between members that test them. The runs have a frozen core, and on our test molecules r²SCAN's 2p shifts of Al, Si, P and S were on average 6 to 7% larger than all-electron PySCF's, by up to 0.6 eV, and some metals' were off by as large a share or more. A small shift whose initial- and final-state parts nearly cancel can be off by a larger one. A member with unlike atoms of an element gives the sort that its note names. Unless the quantity names an element, that atom can be of another element from one member to the next, as the one that binds comes first. Outside metals each face has its own zero, its vacuum level, so a change of binding energy between faces includes that of their potentials, and spectra wouldn't show it as it stands. Members can differ in their site and coverage, and their own records have the known errors."], "members": [{"member": "bare Si(100), with buckled dimers (p(2×2))", "note": "1s of F, bonded to Si of the surface", "r²SCAN": 690.42, "HSE06": 690.29, "PBEsol": 690.35}, {"member": "bare Si₀.₅Ge₀.₅(100), with buckled dimers (p(2×2))", "note": "1s of F, bonded to Si of the surface", "r²SCAN": 690.08, "HSE06": 689.93, "PBEsol": 690.03}, {"member": "bare Ge(100), with buckled dimers (p(2×2))", "note": "1s of F, bonded to Ge of the surface", "r²SCAN": 688.73, "HSE06": 688.61, "PBEsol": 688.73}], "agreement": {"margin": 0.1, "all methods": {"on_each_member's_sign": {"agree": 3, "disagree": 0}, "on_each_pair's_order": {"agree": 3, "disagree": 0}}, "HSE06 against r²SCAN": {"on_each_member's_sign": {"agree": 3, "disagree": 0}, "on_each_pair's_order": {"agree": 3, "disagree": 0}, "mean_difference": -0.133, "mean_absolute_difference_as_percent_of_the_mean_size": 0.0, "mean_absolute_difference_in_changes_between_members_as_percent_of_their_mean_size": 1.8}, "PBEsol against r²SCAN": {"on_each_member's_sign": {"agree": 3, "disagree": 0}, "on_each_pair's_order": {"agree": 3, "disagree": 0}, "mean_difference": -0.04, "mean_absolute_difference_as_percent_of_the_mean_size": 0.0, "mean_absolute_difference_in_changes_between_members_as_percent_of_their_mean_size": 4.1}}}, {"quantity": "shift from free F2's F bonded to F, in eV", "methods_and_checks": ["Plane-wave PAW DFT in VASP 6.6.1, as the difference of total energies with and without a core hole, corrected on a surface for the hole's periodic images. Each functional takes the same structure, which r²SCAN+rVV10 in our DFT code relaxed, mostly from a learned potential's proposal. Each element's binding energies are tied to one measured line, so the functionals' agreement on their size shows little, and it's their changes between members that test them. The runs have a frozen core, and on our test molecules r²SCAN's 2p shifts of Al, Si, P and S were on average 6 to 7% larger than all-electron PySCF's, by up to 0.6 eV, and some metals' were off by as large a share or more. A small shift whose initial- and final-state parts nearly cancel can be off by a larger one. A member with unlike atoms of an element gives the sort that its note names. Unless the quantity names an element, that atom can be of another element from one member to the next, as the one that binds comes first. Outside metals each face has its own zero, its vacuum level, so a change of binding energy between faces includes that of their potentials, and spectra wouldn't show it as it stands. Members can differ in their site and coverage, and their own records have the known errors."], "members": [{"member": "bare Si(100), with buckled dimers (p(2×2))", "note": "1s of F, bonded to Si of the surface; counted from free F2's F bonded to F", "r²SCAN": -6.33, "HSE06": -6.44, "PBEsol": -6.49}, {"member": "bare Si₀.₅Ge₀.₅(100), with buckled dimers (p(2×2))", "note": "1s of F, bonded to Si of the surface; counted from free F2's F bonded to F", "r²SCAN": -6.66, "HSE06": -6.8, "PBEsol": -6.81}, {"member": "bare Ge(100), with buckled dimers (p(2×2))", "note": "1s of F, bonded to Ge of the surface; counted from free F2's F bonded to F", "r²SCAN": -8.02, "HSE06": -8.12, "PBEsol": -8.11}], "agreement": {"margin": 0.1, "all methods": {"on_each_member's_sign": {"agree": 3, "disagree": 0}, "on_each_pair's_order": {"agree": 3, "disagree": 0}}, "HSE06 against r²SCAN": {"on_each_member's_sign": {"agree": 3, "disagree": 0}, "on_each_pair's_order": {"agree": 3, "disagree": 0}, "mean_difference": -0.117, "mean_absolute_difference_as_percent_of_the_mean_size": 1.7, "mean_absolute_difference_in_changes_between_members_as_percent_of_their_mean_size": 2.4}, "PBEsol against r²SCAN": {"on_each_member's_sign": {"agree": 3, "disagree": 0}, "on_each_pair's_order": {"agree": 3, "disagree": 0}, "mean_difference": -0.133, "mean_absolute_difference_as_percent_of_the_mean_size": 1.9, "mean_absolute_difference_in_changes_between_members_as_percent_of_their_mean_size": 4.1}}}, {"quantity": "shift from the substrate's own line, of a surface atom that the species has changed, in eV", "methods_and_checks": ["Plane-wave PAW DFT in VASP 6.6.1, as the difference of total energies with and without a core hole, corrected on a surface for the hole's periodic images. Each functional takes the same structure, which r²SCAN+rVV10 in our DFT code relaxed, mostly from a learned potential's proposal. Each element's binding energies are tied to one measured line, so the functionals' agreement on their size shows little, and it's their changes between members that test them. The runs have a frozen core, and on our test molecules r²SCAN's 2p shifts of Al, Si, P and S were on average 6 to 7% larger than all-electron PySCF's, by up to 0.6 eV, and some metals' were off by as large a share or more. A small shift whose initial- and final-state parts nearly cancel can be off by a larger one. A member with unlike atoms of an element gives the sort that its note names. Unless the quantity names an element, that atom can be of another element from one member to the next, as the one that binds comes first. Outside metals each face has its own zero, its vacuum level, so a change of binding energy between faces includes that of their potentials, and spectra wouldn't show it as it stands. Members can differ in their site and coverage, and their own records have the known errors."], "members": [{"member": "bare Si(100), with buckled dimers (p(2×2))", "note": "2p3/2 of surface Si bonded to 3 Si, and to F of the species", "r²SCAN": 1.01, "HSE06": 1.02, "PBEsol": 0.91}, {"member": "bare Si₀.₅Ge₀.₅(100), with buckled dimers (p(2×2))", "note": "2p3/2 of surface Si bonded to Si and 2 Ge, and to F of the species", "r²SCAN": 1.09, "HSE06": 1.14, "PBEsol": 0.98}, {"member": "bare Ge(100), with buckled dimers (p(2×2))", "note": "3d5/2 of surface Ge bonded to 3 Ge, and to F of the species", "r²SCAN": 0.53, "HSE06": 0.56, "PBEsol": 0.48}], "agreement": {"margin": 0.1, "all methods": {"on_each_member's_sign": {"agree": 3, "disagree": 0}, "on_each_pair's_order": {"agree": 2, "disagree": 0, "too_close_to_tell": 1}}, "HSE06 against r²SCAN": {"on_each_member's_sign": {"agree": 3, "disagree": 0}, "on_each_pair's_order": {"agree": 2, "disagree": 0, "too_close_to_tell": 1}, "mean_difference": 0.03, "mean_absolute_difference_as_percent_of_the_mean_size": 3.4, "mean_absolute_difference_in_changes_between_members_as_percent_of_their_mean_size": 7.1}, "PBEsol against r²SCAN": {"on_each_member's_sign": {"agree": 3, "disagree": 0}, "on_each_pair's_order": {"agree": 2, "disagree": 0, "too_close_to_tell": 1}, "mean_difference": -0.0867, "mean_absolute_difference_as_percent_of_the_mean_size": 9.9, "mean_absolute_difference_in_changes_between_members_as_percent_of_their_mean_size": 10.7}}}]}